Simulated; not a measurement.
{"formula": "Tl3La2NdTe6", "space_group": "C2/m", "property": "refractive index and optical absorption", "method": {"name": "r²SCAN+rVV10 by independent particles, moved to HSE06's gap, without excitons, local fields, phonons or spin–orbit coupling", "program": "our DFT code", "known_error": "We have no test with 4f electrons held in the core, and in our tests on 54 other crystals with direct gaps over 1.2 eV, it missed the refractive index measured below the gap by 3% on average."}, "notes": ["Spin–orbit coupling, which is left out, narrows the band gap by an estimated 0.09 eV, but hardly changes the least direct one.", "The onsets share the error of HSE06's gap. In our tests on six semiconductors with 4f electrons in the core, HSE06's gap was narrower than the measured one, mostly an edge of absorption, by 0.35 eV on average and by up to 0.6.", "Coordinates of k are in the reciprocal axes of the conventional cell.", "The remaining notes are on the crystal's structure and ground state.", "Nd is calculated as trivalent, with its 4f electrons held in the core, so their moment and levels are left out. Its PAW file is pslibrary's, regenerated with an added f projector that was set by agreement with VASP.", "Without spin–orbit coupling, a narrow gap in r²SCAN+rVV10 of a compound of Sb, Te, Hg or Tl can be too wide as well as too narrow.", "The ground state's values with spin–orbit coupling are our DFT code's without it, plus the changes that VASP finds in r²SCAN, since our DFT code can't add it with our PAW files that hold 4f electrons in the core."], "caution": "Some of these results are doubtful; see the notes after them.", "structure": {"cell": {"a": 7.964, "b": 13.793, "c": 8.476, "beta": 108.25}, "sites": [["Tl", "2a", 0, 0, 0], ["Tl", "4g", 0, 0.3325, 0], ["La", "4h", 0, 0.1665, 0.5], ["Nd", "2d", 0, 0.5, 0.5], ["Te", "4i", 0.2461, 0, 0.7257], ["Te", "8j", 0.2394, 0.3354, 0.7244]], "relaxed_in": "r²SCAN+rVV10", "starting_structure": "a calculated one from the Alexandria database"}, "values": {"refractive_index_at_long_wavelengths": 2.89, "electronic_permittivity": 8.38, "refractive_index_at_589_nm": 3.3, "birefringence_at_long_wavelengths": 0.007, "birefringence_at_589_nm": 0.01, "abbe_number": null, "onset_of_direct_absorption_at_1_per_μm_eV": 2.44, "onset_above_band_gap_eV": 1.23, "onset_of_direct_absorption_at_10_per_μm_eV": 2.98, "direct_absorption_at_589_nm_per_μm": 0.0081, "efficiency_of_an_ideal_solar_cell_0.5_μm_thick_by_direct_absorption_percent": 5.7}, "ground_state": {"method": "r²SCAN+rVV10", "program": "our DFT code", "energy_above_hull_meV_per_atom": 0, "magnetic_order_without_4f_moments": "none"}, "notes_on_the_results": {"notes": ["Every transition is moved up by 0.40 eV, which makes the least direct gap 2.02 eV, as in HSE06. The band gap in HSE06 is 1.20 eV, and without phonons nothing is absorbed between the two.", "The transition across r²SCAN+rVV10's least direct gap, at the zone-boundary point k = (0, 0, 0.5), is weak: its Kane energy 2|p|²/m is 0.01 eV, as a mean over polarisations. The first transition at that point whose mean Kane energy is 1 eV or more lies 1.16 eV higher.", "Direct absorption that is under 1 per μm, but can still matter in a thick piece, begins at the least direct gap of 2.02 eV.", "The polarisations' onsets lie close together: their spread, from where one reaches 1 per μm to where all do, is 0.06 eV.", "Up to 9 eV, the mean ε₂, smoothed by 0.1 eV, has peaks of 13 at 3.3 eV and 18 at 4.6 eV.", "Light of 589 nm lies above the direct gap, so the index there is the real part of a complex one, which we haven't tested and which can change fast with the wavelength. The mean index rises by 0.4946 from 656 to 486 nm, for an Abbe number of 4.7, which doesn't count, since the crystal absorbs at or near those wavelengths.", "Sunlight (AM1.5G) offers 39.9 mA/cm² above the band gap of 1.20 eV, of which a film 500 nm thick on a mirror, with no reflection at its front, absorbs 7.2 by direct transitions. With only the radiative loss of a perfect absorber with that gap, a film's efficiency would be 5.7%. With so indirect a gap a real film also absorbs with a phonon's help, as silicon does, and could be far more efficient.", "If p, d or f levels of Tl and Te form a band edge, spin–orbit coupling mixes them, which can brighten a weak or forbidden transition, though not one that parity forbids. The 4f electrons of Nd are held in the core, so every transition from or to them is missing, and the real crystal can absorb light below these onsets. r²SCAN+rVV10 misplaces the f levels of La, so the transitions from or to them are unreliable."]}, "run_times": {"this_property": ["Our DFT code, HSE06 single point with band energies (12 atoms, 36 k-points, bands at 4 k-points): 3.3 min on 32 vCPUs (Intel Xeon).", "Our DFT code, r²SCAN+rVV10 single point with independent-particle optics (12 atoms, 36 k-points, 188 bands, k·p interpolation between the k-points): 7.1 min on 4 vCPUs (Intel Xeon).", "Our DFT code, r²SCAN+rVV10 single point with independent-particle optics (12 atoms, 36 k-points, 1 k-point for the optics, 55 empty bands): 52 s on 4 vCPUs (Intel Xeon).", "Together these used 2.3 vCPU-hours."]}}